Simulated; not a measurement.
{"formula": "YSi3N5", "space_group": "P2_12_12_1", "property": "point defect", "of": {"defect": "Zr on Y's site"}, "method": {"name": "HSE06 supercell at one k-point, with the atoms held where r²SCAN left them after a search in PBEsol, and corrected for its size, with a higher spin's energy counted from its closed shell's by a second code", "program": "VASP 6.6.1, with our DFT code for the band gap and the permittivities, our DFT code for the energy of a higher spin against its closed shell, and pydefect 0.10.1 for the correction", "known_error": "Twenty donors' levels were 0.13 eV from measured ones on average, but the eight deeper than 0.1 eV were 0.3 off and the worst 1.2. None of those checks against measurement had a state whose energy was counted from its closed shell's by a second code, as one is here."}, "notes": ["Charges from +1 to −3 were calculated, in a supercell of 72 atoms whose images lie 9.1 Å apart. There, at one mean-value k-point, away from Γ, VASP relaxed 23 defect structures with PBEsol, and then, with r²SCAN, the best at each charge that the defect held. A relaxation stops, often at its first step in the second functional, once it is predicted to gain under 4 meV more in the first or 8 meV in the second, and that gain is counted. One that runs out of steps may have up to 50 meV left. The size correction (after Kumagai and Oba) uses a static permittivity of 12.4 to 17.3 by axis.", "VASP then ran HSE06 on five of the defect's structures and on the perfect cell, with the atoms held. Those are the states that were stable in r²SCAN or might become so, with any other spin that lay lowest in PBEsol but that neither of the two could hold, and the hybrid hasn't tested any other charge. The valence-band top is the perfect cell's highest level, moved by r²SCAN's step from its k-point to the true top, and the gap of 5.1 eV is HSE06's by our DFT code.", "Where Zr has a partly filled d or f shell, its levels are less sure, since its structures and spins come from semilocal functionals, and a hybrid too can misplace such a shell.", "The remaining notes are on the crystal's structure and ground state.", "The gap in r²SCAN is typically 20 to 30% too narrow, by our tests."], "caution": "Some of these results are doubtful; see the notes after them.", "structure": {"cell": {"a": 4.715, "b": 7.74, "c": 11.158}, "sites": [["Y", "4a", 0.0034, 0.0536, 0.3201], ["Si", "4a", 0.0039, 0.7914, 0.5824], ["Si", "4a", 0.0318, 0.6626, 0.8354], ["Si", "4a", 0.0412, 0.9634, 0.0399], ["N", "4a", 0.0782, 0.8431, 0.9163], ["N", "4a", 0.1812, 0.8819, 0.1693], ["N", "4a", 0.183, 0.7045, 0.6994], ["N", "4a", 0.2048, 0.4782, 0.9002], ["N", "4a", 0.2275, 0.1452, 0.9839]], "relaxed_in": "r²SCAN", "starting_structure": "a guess, made by putting other elements into another crystal's structure, and relaxing or resizing it with learned potentials"}, "values": {"host_band_gap_eV": 5.14, "stable_charges": [1, 0, -1, -2, -3], "transition_levels": [{"charges": "+1/0", "above_valence_band_eV": 3.28, "below_conduction_band_eV": 1.87}, {"charges": "0/-1", "above_valence_band_eV": 4.16, "below_conduction_band_eV": 0.98}, {"charges": "-1/-2", "above_valence_band_eV": 4.41, "below_conduction_band_eV": 0.73}, {"charges": "-2/-3", "above_valence_band_eV": 4.57, "below_conduction_band_eV": 0.57}]}, "ground_state": {"method": "r²SCAN", "program": "our DFT code", "energy_above_hull_meV_per_atom": 31, "magnetic_order": "none"}, "notes_on_the_results": {"notes": ["As the Fermi level rises through the gap, the defect's charge goes from +1 to 0, then −1, then −2, then −3. (+1/0) lies 3.28 eV above the valence-band top and 1.87 eV below the conduction-band bottom. (0/−1) lies 4.16 eV above the valence-band top and 0.98 eV below the conduction-band bottom. (−1/−2) lies 4.41 eV above the valence-band top and 0.73 eV below the conduction-band bottom. (−2/−3) lies 4.57 eV above the valence-band top and 0.57 eV below the conduction-band bottom.", "At a charge of +1, it has 6 N at 2.09 to 2.63 Å, where Y had 6 N at 2.30 to 2.74 Å. At a charge of 0, with one unpaired electron and 91% of the atoms' spin on one Zr, it has 6 N at 2.19 to 2.72 Å, where Y had 6 N at 2.30 to 2.74 Å. At a charge of −1, with two unpaired electrons and 88% of the atoms' spin on one Zr, it has 6 N at 2.29 to 2.66 Å, where Y had 6 N at 2.30 to 2.74 Å (of which 1 N is now 3.23 Å away), and lies 0.4 Å off the site. At a charge of −2, with one unpaired electron and 86% of the atoms' spin on one Zr, it has 7 N at 2.32 to 2.92 Å, where Y had 7 N at 2.30 to 2.84 Å, and one N atom has moved 0.9 Å away from the defect's site. At a charge of −3, with two unpaired electrons and 66% of the atoms' spin on one Zr, it has 5 N at 2.37 to 2.79 Å, where Y had 6 N at 2.30 to 2.74 Å (of which 1 N is now 3.40 Å away), and lies 0.4 Å off the site, and 2 N atoms have moved 0.7 to 0.9 Å away from the defect's site.", "Where a closed shell's last filled and first empty orbitals lay close in energy and were at least partly localised, our DFT code relaxed it in r²SCAN both without spin and as a triplet. For the charge of −3, where they lay 0.85 eV apart, the triplet was then relaxed in VASP too, and there it lies 0.13 eV lower than the closed shell, and so takes its place. So the spin at −3 is unsure in r²SCAN. Our DFT code then ran HSE06 on both spins, each held at its own structure in r²SCAN. The higher spin's energy is VASP's for the closed shell plus our DFT code's difference, and its atoms' spins are our DFT code's, by Hirshfeld's partition. In HSE06 the triplet at −3 is 0.15 eV lower than the closed shell, and takes its place. No state with opposed spins and no net moment was sought.", "Each charge's spin was chosen at a k-point that splits degenerate levels, and in PBEsol unless another came close there or a triplet was run as above, so a higher one may be the true one. Only the nearest neighbours are listed, so longer bonds may be left out.", "The charge −2 is stable by only 0.08 eV, which is within this method's error, so it may not be stable at all. In the study in r²SCAN, the last electron at a charge of −3 is bound hardly more deeply, if at all, than one that traps itself in the perfect crystal, which gains 0.51 eV with its self-interaction avoided. So it may belong or pass to the host, and that charge may not be stable. HSE06 often makes so wide a gap too narrow, by a few tenths of an eV or, in the widest, by over 2 eV, so levels may lie further from one edge or both than is given, and one just inside the true gap may be missed."]}, "run_times": {"this_property": ["Our DFT code, r²SCAN single point (36 atoms, 30 k-points): 22 s on 4 vCPUs (AMD EPYC).", "Our DFT code, HSE06 single point with band energies (36 atoms, 18 k-points, bands at 6 k-points): 3.4 min on 16 vCPUs (AMD EPYC).", "Our DFT code, r²SCAN single point with band energies (36 atoms, 72 k-points, bands at 4 k-points): 16 s on 16 vCPUs (AMD EPYC).", "Our DFT code, r²SCAN DFPT Γ-point phonons, permittivity and Born charges with their ground state (36 atoms, 30 k-points, further k-points of its own for the field's response): 2.4 min on 16 vCPUs (AMD EPYC).", "pydefect, finite-size charge corrections, 32 runs: 2 to 4 s each on 4 vCPUs, summing to 78 s.", "Our DFT code, r²SCAN relaxation of a supercell's atoms, to compare its spins, 2 runs (72 atoms, 1 k-point): 46 s (2 steps) and 8.4 min (spin-polarised, 10 steps) on 4 vCPUs (Intel Xeon).", "Our DFT code, HSE06 single point of a supercell, to compare its spins, 2 runs (72 atoms, 1 k-point): 84 s and 2.6 min (spin-polarised) on 4 vCPUs (Intel Xeon).", "Its runs, timed or not, include those on the perfect crystal, and the semilocal search for the defect's structures."]}}